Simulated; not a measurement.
{"formula": "SrSi7N10", "space_group": "Pc", "property": "phonon spectrum", "method": {"name": "harmonic phonons by finite displacements in r²SCAN", "program": "The DFT code for the forces and phonopy 4.13 for the interpolation, with our own scripts for the force constants and sums", "known_error": "In our tests of r²SCAN on insulators without moments, the highest optical frequency at Γ, without any longitudinal shift, was typically 1.3% from the measured one (91 crystals) and the entropy at 298 K 1.2% (62), with nine in ten within about 6 and 4%, but one soft polar mode was 30% too low."}, "notes": ["The force constants are from frozen waves at 8 distinct wavevectors, on a superlattice that is at least 13 Å across.", "The LO–TO splitting is from Born charges and ε∞ found by perturbation theory with r²SCAN.", "The optical frequencies at Γ are without the shift of the longitudinal modes.", "The sums over the modes are given whether or not the crystal survives to each temperature, and leave out anharmonicity and thermal expansion.", "An instability between the calculated wavevectors could be missed, as could a weak one to a uniform strain.", "The Debye temperature is that of a Debye spectrum with the same mean frequency, and can lie far from the usual one, which rests on the sound waves.", "The dispersion's lines are in the reciprocal axes of the conventional cell, and run from Γ up to the wave that doubles the primitive cell. A point with * is interpolated, which is least sure for the lowest branches, and can make a real mode imaginary. At ζ = 0 the longitudinal modes have their shift for that direction. Only the lowest and the highest modes are listed, and … stands for the rest.", "Wavevectors q are in the reciprocal axes of the conventional cell.", "The remaining notes are on the crystal's structure and ground state.", "The gap in r²SCAN is typically 20 to 30% too narrow, by our tests."], "structure": {"cell": {"a": 6.835, "b": 6.729, "c": 9.61, "beta": 106.11}, "sites": [["Sr", "2a", 0.005, 0.0507, 0.0054], ["Si", "2a", 0.1015, 0.3761, 0.3556], ["Si", "2a", 0.2852, 0.3654, 0.6721], ["Si", "2a", 0.4121, 0.0258, 0.3372], ["Si", "2a", 0.467, 0.3708, 0.9773], ["Si", "2a", 0.5972, 0.0267, 0.649], ["Si", "2a", 0.6548, 0.3805, 0.2811], ["Si", "2a", 0.8419, 0.395, 0.5913], ["N", "2a", 0.0635, 0.3821, 0.532], ["N", "2a", 0.2037, 0.156, 0.3335], ["N", "2a", 0.2471, 0.416, 0.8405], ["N", "2a", 0.3827, 0.1317, 0.6879], ["N", "2a", 0.4524, 0.4619, 0.1411], ["N", "2a", 0.5043, 0.1175, 0.9931], ["N", "2a", 0.6319, 0.1298, 0.3006], ["N", "2a", 0.6644, 0.4986, 0.4406], ["N", "2a", 0.7952, 0.1659, 0.6437], ["N", "2a", 0.872, 0.422, 0.2263]], "relaxed_in": "r²SCAN", "starting_structure": "a calculated one from the Materials Project"}, "values": {"has_imaginary_modes": false, "highest_frequency_cm-1": 1219, "optical_frequencies_at_gamma_cm-1": [42, 42, 81, 86, 94, 102, 174, 193, 198, 208, 212, 220, 232, 236, 249, 270, 273, 284, 290, 302, 310, 314, 327, 331, 341, 348, 354, 356, 364, 367, 379, 385, 390, 391, 396, 397, 407, 418, 420, 423, 430, 435, 441, 447, 464, 469, 475, 476, 493, 495, 515, 535, 539, 552, 595, 609, 626, 633, 640, 654, 659, 672, 683, 694, 702, 721, 721, 733, 742, 755, 766, 786, 827, 834, 846, 852, 853, 865, 867, 873, 874, 892, 904, 907, 914, 917, 936, 941, 952, 956, 963, 974, 977, 982, 1018, 1019, 1040, 1046, 1075, 1099, 1101, 1128, 1149, 1164, 1189], "highest_longitudinal_frequency_at_gamma_cm-1": 1219, "frequencies_at_zone_boundary_cm-1": {"q = (0, 1/2, 0)": [36, 37, 74, 80, 96, 104, 112, 134, 154, 182, 182, 194, 199, 205, 217, 217, 223, 249, 250, 259, 266, 276, 281, 292, 309, 315, 316, 327, 343, 353, 360, 368, 369, 371, 377, 385, 391, 405, 410, 412, 420, 426, 436, 437, 447, 448, 460, 467, 475, 479, 482, 501, 507, 515, 536, 569, 586, 596, 599, 606, 608, 637, 645, 659, 674, 690, 693, 704, 718, 718, 722, 736, 764, 772, 795, 823, 837, 846, 857, 859, 863, 865, 867, 874, 898, 902, 903, 914, 929, 934, 946, 948, 959, 969, 978, 984, 1009, 1032, 1040, 1046, 1051, 1066, 1099, 1100, 1149, 1156, 1206, 1210], "q = (1/2, 0, 0)": [39, 51, 86, 89, 91, 99, 123, 132, 164, 165, 174, 194, 198, 210, 217, 223, 240, 241, 263, 268, 278, 282, 284, 296, 309, 313, 320, 327, 330, 333, 358, 364, 373, 374, 383, 388, 394, 397, 409, 409, 412, 418, 431, 435, 437, 439, 467, 468, 472, 480, 488, 512, 516, 517, 519, 566, 583, 609, 610, 625, 625, 636, 647, 652, 657, 662, 682, 695, 721, 728, 744, 748, 748, 767, 798, 819, 838, 848, 855, 858, 866, 871, 882, 886, 896, 900, 903, 928, 934, 939, 951, 954, 965, 971, 984, 990, 996, 1003, 1019, 1033, 1047, 1078, 1105, 1106, 1149, 1169, 1176, 1200], "q = (1/2, 1/2, 0)": [39, 44, 75, 89, 92, 97, 110, 152, 163, 186, 189, 200, 202, 214, 218, 220, 226, 254, 254, 258, 262, 274, 275, 278, 293, 300, 316, 316, 324, 334, 353, 358, 363, 363, 376, 387, 392, 405, 419, 421, 427, 429, 450, 454, 462, 463, 466, 475, 484, 491, 500, 511, 519, 531, 532, 546, 563, 572, 575, 598, 609, 638, 647, 654, 678, 682, 685, 698, 708, 722, 736, 745, 753, 780, 810, 813, 838, 847, 850, 852, 858, 866, 878, 891, 895, 903, 911, 914, 926, 933, 936, 958, 963, 975, 983, 990, 1002, 1002, 1031, 1048, 1055, 1064, 1108, 1110, 1140, 1147, 1205, 1208], "q = (1/2, 1/2, 1/2)": [42, 42, 86, 86, 97, 97, 137, 137, 167, 167, 188, 188, 206, 206, 225, 225, 242, 242, 256, 256, 266, 266, 279, 279, 291, 291, 314, 314, 327, 327, 346, 346, 379, 379, 389, 389, 402, 402, 424, 424, 431, 431, 447, 447, 451, 451, 468, 468, 490, 490, 504, 504, 517, 517, 538, 538, 561, 561, 604, 604, 634, 634, 656, 656, 665, 665, 690, 690, 711, 711, 739, 739, 775, 775, 812, 812, 843, 843, 855, 855, 863, 863, 881, 881, 890, 890, 916, 916, 934, 934, 943, 943, 968, 968, 986, 986, 1006, 1006, 1040, 1040, 1060, 1060, 1109, 1109, 1144, 1144, 1206, 1206], "q = (1/2, 0, 1/2)": [43, 43, 88, 88, 95, 95, 139, 139, 161, 161, 180, 180, 205, 205, 222, 222, 243, 243, 257, 257, 279, 279, 292, 292, 306, 306, 316, 316, 343, 343, 358, 358, 375, 375, 390, 390, 396, 396, 410, 410, 419, 419, 428, 428, 438, 438, 456, 456, 480, 480, 496, 496, 522, 522, 545, 545, 595, 595, 613, 613, 634, 634, 644, 644, 673, 673, 684, 684, 724, 724, 742, 742, 761, 761, 809, 809, 847, 847, 859, 859, 871, 871, 872, 872, 899, 899, 919, 919, 935, 935, 953, 953, 961, 961, 982, 982, 1007, 1007, 1030, 1030, 1063, 1063, 1105, 1105, 1157, 1157, 1190, 1190], "q = (0, 1/2, 1/2)": [44, 44, 78, 78, 100, 100, 158, 158, 170, 170, 192, 192, 200, 200, 213, 213, 227, 227, 251, 251, 279, 279, 287, 287, 307, 307, 322, 322, 331, 331, 351, 351, 374, 374, 380, 380, 395, 395, 419, 419, 423, 423, 436, 436, 442, 442, 466, 466, 472, 472, 484, 484, 516, 516, 577, 577, 595, 595, 617, 617, 628, 628, 642, 642, 656, 656, 691, 691, 718, 718, 730, 730, 774, 774, 812, 812, 844, 844, 855, 855, 863, 863, 879, 879, 899, 899, 912, 912, 933, 933, 951, 951, 964, 964, 984, 984, 1004, 1004, 1050, 1050, 1057, 1057, 1102, 1102, 1160, 1160, 1196, 1196], "q = (0, 0, 1/2)": [50, 50, 73, 73, 88, 88, 116, 116, 128, 128, 181, 181, 214, 214, 224, 224, 254, 254, 268, 268, 285, 285, 303, 303, 312, 312, 328, 328, 337, 337, 362, 362, 373, 373, 384, 384, 391, 391, 404, 404, 416, 416, 433, 433, 438, 438, 446, 446, 488, 488, 497, 497, 523, 523, 546, 546, 564, 564, 622, 622, 640, 640, 651, 651, 670, 670, 689, 689, 722, 722, 739, 739, 764, 764, 814, 814, 844, 844, 853, 853, 872, 872, 881, 881, 905, 905, 918, 918, 941, 941, 947, 947, 969, 969, 980, 980, 1007, 1007, 1051, 1051, 1067, 1067, 1101, 1101, 1138, 1138, 1180, 1180]}, "dispersion_cm-1": {"(ζ, 0, 0)": {"ζ = 0": [0, 0, 0, 42, 54, 86, 89, 102, 103, 174, 193, 200, 209, 212, 220, 232, 236, "…", 1101, 1149, 1164, 1169, 1202], "ζ = 1/4*": [40, 48, 65, 81, 86, 89, 95, 109, 130, 166, 185, 196, 199, 212, 224, "…", 1104, 1149, 1169, 1170, 1201], "ζ = 1/2": [39, 51, 86, 89, 91, 99, 123, 132, 164, 165, 174, 194, 198, 210, 217, "…", 1106, 1149, 1169, 1176, 1200]}, "(0, ζ, 0)": {"ζ = 0": [0, 0, 0, 42, 42, 81, 87, 94, 116, 174, 193, 198, 208, 212, 220, 232, 236, "…", 1101, 1128, 1161, 1189, 1219], "ζ = 1/4*": [34, 38, 64, 75, 80, 88, 99, 102, 144, 177, 183, 191, 195, 203, 205, "…", 1100, 1138, 1160, 1196, 1216], "ζ = 1/2": [36, 37, 74, 80, 96, 104, 112, 134, 154, 182, 182, 195, 199, 205, 217, "…", 1100, 1149, 1156, 1206, 1210]}, "(0, 0, ζ)": {"ζ = 0": [0, 0, 0, 42, 67, 86, 86, 94, 102, 174, 193, 198, 208, 215, 220, 235, 236, "…", 1101, 1132, 1149, 1164, 1190], "ζ = 1/4*": [39, 46, 53, 60, 82, 86, 94, 105, 112, 156, 170, 196, 205, 216, 228, "…", 1102, 1134, 1144, 1170, 1187], "ζ = 1/2": [50, 50, 73, 73, 88, 88, 116, 116, 128, 128, 181, 181, 214, 214, 224, 224, 254, 254, 268, 268, 285, 285, 303, 303, 312, 312, 328, 328, 337, 337, "…", 1051, 1051, 1067, 1067, 1101, 1101, 1138, 1138, 1180, 1180]}}, "density_of_states": {"bin_width_cm-1": 100, "percent_of_modes": [6, 6, 11, 12, 13, 7, 9, 6, 10, 10, 6, 5, 1]}, "mean_frequency_cm-1": 581, "mean_frequency_by_element_cm-1": {"Sr": 81, "Si": 543, "N": 658}, "debye_temperature_of_the_mean_frequency_K": 1115, "widest_gap_cm-1": 15, "branch_groups": [{"branches": 76, "range_cm-1": [0, 828], "kinetic_energy_percent": {"Si": 47, "N": 45}}, {"branches": 26, "range_cm-1": [834, 1084], "kinetic_energy_percent": {"N": 80, "Si": 20}}, {"branches": 2, "range_cm-1": [1099, 1113], "kinetic_energy_percent": {"N": 86, "Si": 14}}, {"branches": 4, "range_cm-1": [1128, 1219], "kinetic_energy_percent": {"N": 80, "Si": 20}}], "zero_point_energy_meV_per_atom": 108.1, "vibrational_free_energy_meV_per_atom": {"50 K": 108, "100 K": 107, "200 K": 102, "298 K": 92, "600 K": 35, "1000 K": -90}, "vibrational_entropy_J_per_K_mol_atoms": {"50 K": 0.8, "100 K": 2.6, "200 K": 7.2, "298 K": 11.9, "600 K": 24.2, "1000 K": 35.5}, "isochoric_heat_capacity_J_per_K_mol_atoms": {"50 K": 1.5, "100 K": 4.1, "200 K": 9.6, "298 K": 14.0, "600 K": 20.7, "1000 K": 23.2}, "isochoric_specific_heat_at_298_K_J_per_g_K": 0.594, "mean_on_site_force_constant_N_per_m": {"Sr": 49, "Si": 595, "N": 441}, "rms_displacement_along_one_axis_at_298_K_Å": {"Sr": 0.147, "Si": 0.054, "N": 0.07}, "rms_displacement_along_one_axis_at_0_K_Å": {"Sr": 0.054, "Si": 0.039, "N": 0.051}, "rms_displacement_by_axis_at_298_K_Å": {"Sr": {"a": 0.136, "b": 0.1, "c": 0.168}, "Si": {"a": 0.055, "b": 0.055, "c": 0.052}, "N": {"a": 0.07, "b": 0.069, "c": 0.069}}}, "ground_state": {"method": "r²SCAN", "program": "dft", "energy_above_hull_meV_per_atom": 16, "magnetic_order": "none"}, "notes_on_the_results": {"notes": ["The zone's boundary is listed only where a wave doubles the cell. The softest mode there has 93% of its kinetic energy on Sr. Sr moves furthest."]}, "run_times": {"this_property": ["r²SCAN single point (36 atoms, 32 k-points): 51 s on 4 vCPUs (AMD EPYC).", "r²SCAN single point, 486 runs: from 9 s (36 atoms, 32 k-points) to 38 s (72 atoms, 16 k-points) on 16 vCPUs, summing to 3.1 h.", "r²SCAN DFPT permittivity and Born charges with their ground state (36 atoms, 24 k-points, further k-points of its own for the field's response): 27 s on 16 vCPUs (AMD EPYC).", "phonopy, phonon spectrum and thermal properties from given force constants (36 atoms): 10 s on 4 vCPUs (AMD EPYC).", "phonopy, phonon density of states from given force constants (36 atoms): 5 s on 4 vCPUs (AMD EPYC).", "phonopy, phonon dispersion from given force constants (36 atoms): 2 s on 4 vCPUs (AMD EPYC).", "Together these used 50 vCPU-hours."]}}